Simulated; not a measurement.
{"series": "Mg (in place of Ru) paired with another guest in Ru", "what_changes": "the other guest", "about": "These values are gathered from the members' own records, and the series may have further members that aren't given here. A pair of members is compared in the methods that have both. The methods disagree on it if two put it in opposite orders, each by more than any stated margin, and it's otherwise too close to tell if one is within that margin. Signs are counted likewise. A percentage is null where the mean size is within the margin. Agreement between methods doesn't show that they're right.", "quantities": [{"quantity": "the greatest binding energy among the forms calculated, positive where the two attract, in eV", "methods_and_checks": ["Plane-wave PAW DFT in VASP 6.6.1, at 0 K and with no zero-point energy, in one periodic supercell of the ideal crystal. The learned potential PET-MAD proposed starts, and r²SCAN relaxed them. PBEsol and RPBE are single points on those structures, scaled to each one's own volume, and might themselves prefer others. All three share r²SCAN's corrections for a denser k-mesh and for elastic images. Against five measured pairs of substitutional metals in Cu and Ag, r²SCAN's mean error is 0.03 eV (29%), and it missed our mark on their differences, so close members may be out of order. It binds six measured pairs with interstitial guests in Nb and Ta 8 to 80% too weakly, which met our mark for two interstitials, and missed it for an interstitial with a substitutional guest. Compounds haven't been checked. In three tests in Al and Cu, a larger cell moved r²SCAN's values by 0.001 to 0.08 eV (2 to 60%)."], "members": [{"member": "C (between the sites)", "note": "r²SCAN's are 2.11 Å apart. Its own record lists doubts.", "r²SCAN": 0.378, "PBEsol": 0.321, "RPBE": 0.289}, {"member": "O (between the sites)", "note": "r²SCAN's are 1.79 Å apart. Its own record lists doubts.", "r²SCAN": 1.118, "PBEsol": 1.079, "RPBE": 1.017}], "agreement": {"margin": 0.02, "all methods": {"on_each_member's_sign": {"agree": 2, "disagree": 0}, "on_each_pair's_order": {"agree": 1, "disagree": 0}}, "PBEsol against r²SCAN": {"on_each_member's_sign": {"agree": 2, "disagree": 0}, "on_each_pair's_order": {"agree": 1, "disagree": 0}, "mean_difference": -0.048, "mean_absolute_difference_as_percent_of_the_mean_size": 6.4, "mean_absolute_difference_in_changes_between_members_as_percent_of_their_mean_size": 2.4}, "RPBE against r²SCAN": {"on_each_member's_sign": {"agree": 2, "disagree": 0}, "on_each_pair's_order": {"agree": 1, "disagree": 0}, "mean_difference": -0.095, "mean_absolute_difference_as_percent_of_the_mean_size": 12.7, "mean_absolute_difference_in_changes_between_members_as_percent_of_their_mean_size": 1.6}}}, {"quantity": "the binding energy of the closest form calculated (r²SCAN's lowest of any within 0.15 Å of the least distance), positive where the two attract, in eV", "methods_and_checks": ["Plane-wave PAW DFT in VASP 6.6.1, at 0 K and with no zero-point energy, in one periodic supercell of the ideal crystal. The learned potential PET-MAD proposed starts, and r²SCAN relaxed them. PBEsol and RPBE are single points on those structures, scaled to each one's own volume, and might themselves prefer others. All three share r²SCAN's corrections for a denser k-mesh and for elastic images. Against five measured pairs of substitutional metals in Cu and Ag, r²SCAN's mean error is 0.03 eV (29%), and it missed our mark on their differences, so close members may be out of order. It binds six measured pairs with interstitial guests in Nb and Ta 8 to 80% too weakly, which met our mark for two interstitials, and missed it for an interstitial with a substitutional guest. Compounds haven't been checked. In three tests in Al and Cu, a larger cell moved r²SCAN's values by 0.001 to 0.08 eV (2 to 60%)."], "members": [{"member": "C (between the sites)", "note": "r²SCAN's are 2.11 Å apart. Its own record lists doubts.", "r²SCAN": 0.378, "PBEsol": 0.321, "RPBE": 0.289}, {"member": "O (between the sites)", "note": "r²SCAN's are 1.79 Å apart. Its own record lists doubts.", "r²SCAN": 1.118, "PBEsol": 1.079, "RPBE": 1.017}], "agreement": {"margin": 0.02, "all methods": {"on_each_member's_sign": {"agree": 2, "disagree": 0}, "on_each_pair's_order": {"agree": 1, "disagree": 0}}, "PBEsol against r²SCAN": {"on_each_member's_sign": {"agree": 2, "disagree": 0}, "on_each_pair's_order": {"agree": 1, "disagree": 0}, "mean_difference": -0.048, "mean_absolute_difference_as_percent_of_the_mean_size": 6.4, "mean_absolute_difference_in_changes_between_members_as_percent_of_their_mean_size": 2.4}, "RPBE against r²SCAN": {"on_each_member's_sign": {"agree": 2, "disagree": 0}, "on_each_pair's_order": {"agree": 1, "disagree": 0}, "mean_difference": -0.095, "mean_absolute_difference_as_percent_of_the_mean_size": 12.7, "mean_absolute_difference_in_changes_between_members_as_percent_of_their_mean_size": 1.6}}}]}